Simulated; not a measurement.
{"formula": "Rh3SBr7", "space_group": "P3m1", "property": "refractive index and optical absorption", "method": {"name": "r²SCAN+rVV10 by independent particles, moved to HSE06's gap, without excitons, local fields, phonons or spin–orbit coupling", "program": "dft", "known_error": "In our tests on 54 crystals with direct gaps over 1.2 eV, it missed the refractive index measured below the gap by 3% on average, while Abbe numbers were about a quarter too high, and absorption near the edge was often only half the measured."}, "notes": ["Local fields would lower the index and the absorption most for light polarised perpendicular to its layers. In our tests on four layered semiconductors, that index less the one within the layers was 0.2 to 0.6 too high, so a large birefringence may be half the real one, and a small one many times too small or of the wrong sign.", "The onsets share the error of HSE06's gap. In our tests on 13 compounds of Ru, Rh or Os without moments, to which it gave under 2.3 eV, HSE06's gap was always wider than the measured one, by 0.35 eV on average.", "The remaining notes are on the crystal's structure and ground state.", "In our tests on compounds of Rh, Ir, Pd, Pt or Au with oxygen or a halogen, the gap in r²SCAN+rVV10 was typically 30 to 50% narrower than HSE06's, which may itself be too wide."], "values": {"refractive_index_at_long_wavelengths": 2.68, "electronic_permittivity": 7.18, "refractive_index_at_589_nm": 3.15, "refractive_index_at_589_nm_by_polarisation": {"across c": 3.26, "along c": 2.94}, "birefringence_at_long_wavelengths": 0.257, "birefringence_at_589_nm": 0.317, "abbe_number": null, "onset_of_direct_absorption_at_1_per_μm_eV": 2.23, "onset_above_band_gap_eV": 0.09, "onset_of_direct_absorption_at_10_per_μm_eV": 2.48, "direct_absorption_at_589_nm_per_μm": 0, "efficiency_of_an_ideal_solar_cell_0.5_μm_thick_by_direct_absorption_percent": 17.2}, "structure": {"cell": {"a": 7.21, "c": 5.887}, "sites": [["Rh", "3d", 0.1613, 0.8387, 0], ["S", "1a", 0, 0, 0.1906], ["Br", "1b", "1/3", "2/3", 0.7544], ["Br", "3d", 0.497, 0.503, 0.2336], ["Br", "3d", 0.8382, 0.1618, 0.7535]], "relaxed_in": "r²SCAN+rVV10", "starting_structure": "a calculated one, made by putting other elements into a structure from the Materials Project or the Crystallography Open Database and relaxing it with the learned potential PET-OMat"}, "ground_state": {"method": "r²SCAN+rVV10", "program": "dft", "energy_above_hull_meV_per_atom": 25, "magnetic_order": "none"}, "notes_on_the_results": {"notes": ["Every transition is moved up by 0.99 eV, which makes the least direct gap 2.18 eV, as in HSE06. The band gap in HSE06 is 2.14 eV, and without phonons nothing is absorbed between the two.", "The transition across r²SCAN+rVV10's least direct gap, at K, is forbidden or nearly so: its Kane energy 2|p|²/m is under 0.01 eV. The first transition at that point whose mean Kane energy is 1 eV or more lies 1.10 eV higher.", "The polarisations' onsets lie close together: their spread, from where one reaches 1 per μm to where all do, is 0.02 eV.", "Up to 9 eV, the mean ε₂, smoothed by 0.1 eV, has peaks of 9.1 at 3.6 eV and 7.3 at 5.3 eV.", "The mean index rises by 0.3920 from 656 to 486 nm, for an Abbe number of 5.5, which doesn't count, since the crystal absorbs at or near those wavelengths.", "Sunlight (AM1.5G) offers 11.8 mA/cm² above the band gap of 2.14 eV, of which a film 500 nm thick on a mirror, with no reflection at its front, absorbs 10.2. With only the radiative loss of a perfect absorber with that gap, a film's efficiency would be 17.2%."]}, "run_times": {"this_property": ["HSE06 single point with band energies (11 atoms, 80 k-points, bands at 5 k-points): 78 s on 16 vCPUs (Intel Xeon).", "r²SCAN+rVV10 single point with independent-particle optics (11 atoms, 80 k-points, 118 bands, k·p interpolation between the k-points): 61 s on 4 vCPUs (Intel Xeon).", "r²SCAN+rVV10 single point with independent-particle optics (11 atoms, 80 k-points, 1 k-point for the optics, 32 empty bands): 37 s on 4 vCPUs (Intel Xeon).", "Together these used 27 vCPU-minutes."]}}